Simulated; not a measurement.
{"series": "The ions of M(NtBu)F, in the gas", "what_changes": "the central atom, M", "about": "These values are gathered from the members' own records, and the series may have further members that aren't given here. A pair of members is compared in the methods that have both. The methods disagree on it if two put it in opposite orders, each by more than any stated margin, and it's otherwise too close to tell if one is within that margin. Signs are counted likewise. A percentage is null where the mean size is within the margin. Agreement between methods doesn't show that they're right.", "quantities": [{"quantity": "the vertical ionisation energy, in eV", "methods_and_checks": ["Single points in PySCF, in a triple-zeta basis with diffuse functions (quadruple zeta for CCSD(T)), on ωB97X-D3(BJ) structures, with a shared spin–orbit shift and, unless the value is vertical, zero-point energy. A member may never have been made. The check that follows covers only the members that are marked as within it. On 24 measured vertical ionisation energies of transition metals' compounds (d⁰ and d¹⁰ halides and oxides, metallocenes and two carbonyls), ωB97M-V is off by a mean of 0.22 eV (2.3%), which passes the limit of 5% that was set beforehand, as do its trends."], "members": [{"member": "Nb(NtBu)F", "ωB97M-V": 7.03, "PBE0-D3(BJ)": 7.07, "r²SCAN-D4": 7.04, "B2GP-PLYP-D3(BJ)": 7.02, "CCSD(T)": 7.01}, {"member": "Ta(NtBu)F", "note": "In ωB97M-V, Ta(NtBu)F is a mixture of spins (⟨S²⟩ is 0.31, against 0.00 for a pure singlet), and no energy is corrected for that.", "ωB97M-V": 7.34, "PBE0-D3(BJ)": 7.17, "r²SCAN-D4": 7.12, "B2GP-PLYP-D3(BJ)": 7.11, "CCSD(T)": 7.3}, {"member": "Mo(NtBu)F", "note": "In the reference determinant of CCSD(T), Mo(NtBu)F⁺ at the neutral's structure is a mixture of spins (⟨S²⟩ is 2.17, against 2.00 for a pure triplet), which makes CCSD(T) and B2GP-PLYP-D3(BJ) less sure.", "ωB97M-V": 7.75, "PBE0-D3(BJ)": 7.85, "r²SCAN-D4": 7.96, "B2GP-PLYP-D3(BJ)": 8.0, "CCSD(T)": 7.94}], "agreement": {"margin": 0.05, "all methods": {"on_each_member's_sign": {"agree": 3, "disagree": 0}, "on_each_pair's_order": {"agree": 3, "disagree": 0}}, "PBE0-D3(BJ) against ωB97M-V": {"on_each_member's_sign": {"agree": 3, "disagree": 0}, "on_each_pair's_order": {"agree": 3, "disagree": 0}, "mean_difference": -0.01, "mean_absolute_difference_as_percent_of_the_mean_size": 1.4, "mean_absolute_difference_in_changes_between_members_as_percent_of_their_mean_size": 37.5}, "r²SCAN-D4 against ωB97M-V": {"on_each_member's_sign": {"agree": 3, "disagree": 0}, "on_each_pair's_order": {"agree": 3, "disagree": 0}, "mean_difference": 0.0, "mean_absolute_difference_as_percent_of_the_mean_size": 2.0, "mean_absolute_difference_in_changes_between_members_as_percent_of_their_mean_size": 59.7}, "B2GP-PLYP-D3(BJ) against ωB97M-V": {"on_each_member's_sign": {"agree": 3, "disagree": 0}, "on_each_pair's_order": {"agree": 3, "disagree": 0}, "mean_difference": 0.00333, "mean_absolute_difference_as_percent_of_the_mean_size": 2.2, "mean_absolute_difference_in_changes_between_members_as_percent_of_their_mean_size": 66.7}, "CCSD(T) against ωB97M-V": {"on_each_member's_sign": {"agree": 3, "disagree": 0}, "on_each_pair's_order": {"agree": 3, "disagree": 0}, "mean_difference": 0.0433, "mean_absolute_difference_as_percent_of_the_mean_size": 1.1, "mean_absolute_difference_in_changes_between_members_as_percent_of_their_mean_size": 31.9}}}, {"quantity": "the adiabatic ionisation energy, in eV", "methods_and_checks": ["Single points in PySCF, in a triple-zeta basis with diffuse functions (quadruple zeta for CCSD(T)), on ωB97X-D3(BJ) structures, with a shared spin–orbit shift and, unless the value is vertical, zero-point energy. A member may never have been made. Each ion has the lowest form that any start reached. Other isomers weren't searched for, and may lie lower. The check that follows covers only the members that are marked as within it. On 23 measured adiabatic ionisation energies of transition metals' compounds (small oxides, carbonyls, Cp compounds and three monofluorides), ωB97M-V is off by a mean of 0.22 eV (2.9%), which passes the limit of 5% that was set beforehand, as do its trends."], "members": [{"member": "Nb(NtBu)F", "ωB97M-V": 6.82, "PBE0-D3(BJ)": 6.82, "r²SCAN-D4": 6.78, "B2GP-PLYP-D3(BJ)": 6.71, "CCSD(T)": 6.79}, {"member": "Ta(NtBu)F", "note": "In ωB97M-V, Ta(NtBu)F is a mixture of spins (⟨S²⟩ is 0.31, against 0.00 for a pure singlet), and no energy is corrected for that.", "ωB97M-V": 7.19, "PBE0-D3(BJ)": 7.0, "r²SCAN-D4": 6.95, "B2GP-PLYP-D3(BJ)": 6.95, "CCSD(T)": 7.18}, {"member": "Mo(NtBu)F", "note": "In the reference determinant of B2GP-PLYP-D3(BJ), Mo(NtBu)F⁺ is a mixture of spins (⟨S²⟩ is 2.28, against 2.00 for a pure triplet), which makes B2GP-PLYP-D3(BJ) less sure.", "ωB97M-V": 7.46, "PBE0-D3(BJ)": 7.48, "r²SCAN-D4": 7.42, "B2GP-PLYP-D3(BJ)": 7.51, "CCSD(T)": 7.58}], "agreement": {"margin": 0.05, "all methods": {"on_each_member's_sign": {"agree": 3, "disagree": 0}, "on_each_pair's_order": {"agree": 3, "disagree": 0}}, "PBE0-D3(BJ) against ωB97M-V": {"on_each_member's_sign": {"agree": 3, "disagree": 0}, "on_each_pair's_order": {"agree": 3, "disagree": 0}, "mean_difference": -0.0567, "mean_absolute_difference_as_percent_of_the_mean_size": 1.0, "mean_absolute_difference_in_changes_between_members_as_percent_of_their_mean_size": 32.8}, "r²SCAN-D4 against ωB97M-V": {"on_each_member's_sign": {"agree": 3, "disagree": 0}, "on_each_pair's_order": {"agree": 3, "disagree": 0}, "mean_difference": -0.107, "mean_absolute_difference_as_percent_of_the_mean_size": 1.5, "mean_absolute_difference_in_changes_between_members_as_percent_of_their_mean_size": 31.3}, "B2GP-PLYP-D3(BJ) against ωB97M-V": {"on_each_member's_sign": {"agree": 3, "disagree": 0}, "on_each_pair's_order": {"agree": 3, "disagree": 0}, "mean_difference": -0.1, "mean_absolute_difference_as_percent_of_the_mean_size": 1.9, "mean_absolute_difference_in_changes_between_members_as_percent_of_their_mean_size": 45.3}, "CCSD(T) against ωB97M-V": {"on_each_member's_sign": {"agree": 3, "disagree": 0}, "on_each_pair's_order": {"agree": 3, "disagree": 0}, "mean_difference": 0.0267, "mean_absolute_difference_as_percent_of_the_mean_size": 0.7, "mean_absolute_difference_in_changes_between_members_as_percent_of_their_mean_size": 23.4}}}, {"quantity": "the adiabatic electron affinity, in eV", "methods_and_checks": ["Single points in PySCF, in a triple-zeta basis with diffuse functions (quadruple zeta for CCSD(T)), on ωB97X-D3(BJ) structures, with a shared spin–orbit shift and, unless the value is vertical, zero-point energy. A member may never have been made. Each ion has the lowest form that any start reached. Other isomers weren't searched for, and may lie lower. The check that follows covers only the members that are marked as within it. On 36 measured adiabatic electron affinities of transition metals' compounds (mostly oxides and carbonyls, with only two halides), ωB97M-V is off by a mean of 0.20 eV (9.8%), which passes the limit of 12% that was set beforehand, as do its trends."], "members": [{"member": "Nb(NtBu)F", "note": "The doublet of Nb(NtBu)F⁻ lies too close to its quartet to be sure of its spin.", "ωB97M-V": 1.2, "PBE0-D3(BJ)": 1.22, "r²SCAN-D4": 1.19, "B2GP-PLYP-D3(BJ)": 1.08, "CCSD(T)": 1.23}, {"member": "Ta(NtBu)F", "note": "In ωB97M-V, Ta(NtBu)F is a mixture of spins (⟨S²⟩ is 0.31, against 0.00 for a pure singlet), and no energy is corrected for that.", "ωB97M-V": 1.35, "PBE0-D3(BJ)": 1.2, "r²SCAN-D4": 1.19, "B2GP-PLYP-D3(BJ)": 1.3, "CCSD(T)": 1.33}, {"member": "Mo(NtBu)F", "note": "In the reference determinant of B2GP-PLYP-D3(BJ), Mo(NtBu)F⁻ is a mixture of spins (⟨S²⟩ is 2.18, against 2.00 for a pure triplet), which makes B2GP-PLYP-D3(BJ) less sure.", "ωB97M-V": 1.22, "PBE0-D3(BJ)": 0.87, "r²SCAN-D4": 0.76, "B2GP-PLYP-D3(BJ)": 1.17, "CCSD(T)": 1.19}], "agreement": {"margin": 0.05, "all methods": {"on_each_member's_sign": {"agree": 3, "disagree": 0}, "on_each_pair's_order": {"agree": 1, "disagree": 1, "too_close_to_tell": 1}}, "PBE0-D3(BJ) against ωB97M-V": {"on_each_member's_sign": {"agree": 3, "disagree": 0}, "on_each_pair's_order": {"agree": 1, "disagree": 0, "too_close_to_tell": 2}, "mean_difference": -0.16, "mean_absolute_difference_as_percent_of_the_mean_size": 13.8, "mean_absolute_difference_in_changes_between_members_as_percent_of_their_mean_size": 246.7}, "r²SCAN-D4 against ωB97M-V": {"on_each_member's_sign": {"agree": 3, "disagree": 0}, "on_each_pair's_order": {"agree": 1, "disagree": 0, "too_close_to_tell": 2}, "mean_difference": -0.21, "mean_absolute_difference_as_percent_of_the_mean_size": 16.7, "mean_absolute_difference_in_changes_between_members_as_percent_of_their_mean_size": 300.0}, "B2GP-PLYP-D3(BJ) against ωB97M-V": {"on_each_member's_sign": {"agree": 3, "disagree": 0}, "on_each_pair's_order": {"agree": 2, "disagree": 0, "too_close_to_tell": 1}, "mean_difference": -0.0733, "mean_absolute_difference_as_percent_of_the_mean_size": 5.8, "mean_absolute_difference_in_changes_between_members_as_percent_of_their_mean_size": 46.7}, "CCSD(T) against ωB97M-V": {"on_each_member's_sign": {"agree": 3, "disagree": 0}, "on_each_pair's_order": {"agree": 2, "disagree": 0, "too_close_to_tell": 1}, "mean_difference": -0.00667, "mean_absolute_difference_as_percent_of_the_mean_size": 2.1, "mean_absolute_difference_in_changes_between_members_as_percent_of_their_mean_size": 40.0}}}, {"quantity": "the peak of the total cross section for ionisation by electrons, in Å²", "methods_and_checks": ["The binary-encounter-Bethe (BEB) model, on PySCF's Hartree–Fock orbitals with its threshold moved to DFT's ionisation energy, or on G₀W₀'s levels from ωB97X-D3(BJ). Both have core potentials beyond Ne. On 1 measured peak cross section of a transition metal's compound, BEB on Hartree–Fock's levels is off by 0.30 Å² (2.0%), but that is too few to judge."], "members": [{"member": "Nb(NtBu)F", "BEB on Hartree–Fock's levels": 18.2, "BEB on G₀W₀'s levels": 20.9}, {"member": "Ta(NtBu)F", "note": "In ωB97M-V, Ta(NtBu)F is a mixture of spins (⟨S²⟩ is 0.31, against 0.00 for a pure singlet), and no energy is corrected for that.", "BEB on Hartree–Fock's levels": 18.3, "BEB on G₀W₀'s levels": 20.5}, {"member": "Mo(NtBu)F", "BEB on Hartree–Fock's levels": 17.2, "BEB on G₀W₀'s levels": 20.2}], "agreement": {"BEB on G₀W₀'s levels against BEB on Hartree–Fock's levels": {"on_each_member's_sign": {"agree": 3, "disagree": 0}, "on_each_pair's_order": {"agree": 2, "disagree": 1}, "mean_difference": 2.63, "mean_absolute_difference_as_percent_of_the_mean_size": 14.7, "mean_absolute_difference_in_changes_between_members_as_percent_of_their_mean_size": 72.7}}}, {"quantity": "the mean static electronic polarisability, in Å³", "methods_and_checks": ["ωB97M-V without its VV10 term, in PySCF, with all electrons in x2c-TZVPPall and diffuse functions. The polarisability is the electronic part alone, from the dipole in small static fields. The check that follows covers only the members that are marked as within it. On 16 measured polarisabilities (of hydrides, halides, three metallocenes and OsO4), ωB97M-V is off by a mean of 0.31 Å³ (3.6%), which passes the limit of 6% that was set beforehand, as do its trends."], "members": [{"member": "Nb(NtBu)F", "ωB97M-V": 18.3}, {"member": "Ta(NtBu)F", "note": "In ωB97M-V, Ta(NtBu)F is a mixture of spins (⟨S²⟩ is 0.31, against 0.00 for a pure singlet), and no energy is corrected for that.", "ωB97M-V": 18.4}, {"member": "Mo(NtBu)F", "ωB97M-V": 15.9}]}]}